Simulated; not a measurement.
{"film": "phosphosilicate glass with one P to eight Si", "gas": "H₂O", "bond": "Si–O", "reaction": "Si–O + H₂O → Si–OH + H–O", "method": "Plane-wave PAW DFT in VASP 6.6.1, at Γ, in fixed periodic cells with one molecule and no spin. The learned potential PET-MAD, with D3(BJ), proposed paths from each bond's roomiest sides, chose the bonds that DFT repeats, and chose the optimiser's steps. r²SCAN+rVV10 converged every minimum and saddle on its own forces at 400 eV, and relaxed down both sides of each saddle. Vibrations, and the energies that an outcome or a doubt quotes, are also at those settings. The other energies are single points at those structures, at 600 eV and with harder PAW datasets for most non-metals, in r²SCAN+rVV10, r²SCAN, rev-vdW-DF2 and PBE0-D3(BJ), of which the last three may prefer other structures. The top and the products were also tried as a triplet and with opposed spins, in r²SCAN+rVV10.", "cells": "The film is modelled by 5 periodic cells, with no surface, which were chosen from 12 for a low energy and a wide gap. Each was built from chosen groups, with no dangling bond, by Wooten, Winer and Weaire's bond switching on our own rough springs, at a chosen 2.2 g/cm³, so its chemistry is assumed, and a deposited film has more defects. The learned potential PET-MAD-S 1.6 then relaxed each, with or without a brief anneal, and kept whichever of 50 or more local disturbances lowered it, and r²SCAN+rVV10 relaxed it to zero stress. This record uses 3 of them, with their atoms relaxed again in VASP.", "atoms_in_a_cell": {"Si": 32, "P": 4, "O": 74}, "check_against_measurements": "These reactions missed our check against the literature, which is thin, and covers only H₂O and H₂ at Si–O, Ge–O, Si–Si and Si–N. With zero-point energies, r²SCAN+rVV10's lowest energies of reaction were 0.5 to 1.6 eV under four measured enthalpies, in silica, a sodium silicate and amorphous silicon, with one sign right. That mean error of 1.1 eV, or 530% of their size, misses both our first mark of 35% and the looser 0.3 eV that replaced it. Looking afterwards, we found each measured value between our lowest and typical ones, so these quickly made cells' most strained bonds are probably weaker than those that such measurements see. Only two of three measured orders were right, as H₂ came out harder to free from silicon than from its nitride. Two barriers met their mark of 25% on average, which says little: H₂'s release from silicon was 36% too high, and SiO₂'s typical barrier for H₂O matched a value that a model only extrapolates from the growth of cracks.", "known_errors": "In 14 such reactions of small molecules, all four functionals put the top too low against CCSD(T), by 0.16 to 0.23 eV on average (12 to 18%). So their agreement doesn't bound the error, and a rate may be 10³ to 10⁴ times too high at 25 °C, though tunnelling would raise the true one. Their energies of reaction were 0.03 to 0.05 eV off (4 to 8%). At 26 bonds in films, none of them a sulphide or selenide, our second DFT code agreed in r²SCAN+rVV10 to about 0.01 eV (1 to 2%). So did a 2×2×2 mesh, but for In₂O₃ and silicon's Si–Si, where it was 0.05 to 0.08 eV higher (3 to 13%). The search can miss the molecule's lowest pose near a bond, which leaves a barrier too low. The rest is by the learned potential. In a cell twice as wide, tops moved by 0.05 eV on average (3%) and products by 0.08 eV (13%), mostly down. The choice of random bonds leaves a typical value unsure by about 0.2 eV (11% of a top, and 27% of an energy of reaction), and a lowest value depends on these cells' few most strained bonds. In eight cases of silicon's compounds with no metal, a search with twice the effort moved no lowest or median top or energy of reaction by over 0.07 eV (7% of their mean size).", "definitions": "The molecule H–Y splits across one of the film's bonds M–X, to give M–Y and X–H. Here M is Si, X is O, and Y is the molecule's O. Energies over the free gas include the strain of making room in a cell of fixed volume, which a surface would spare, and which can outweigh the bonds' own energies in a dense film or for a large molecule. The molecule reacts alone, inside the film. A second molecule, a surface, a charge or a radical can lower the barrier greatly. Other reactions, as where H goes to an atom that isn't bonded to M, weren't searched, and may be easier or end lower. These products too may lie lower once they have moved further apart. The top is the path's highest saddle, and the barrier counts from the lowest minimum found before it, which is usually the intact molecule near the bond or bound to M. Its way through the film to that minimum isn't included, and may be the slower step. The potential also proposed other forms of the molecule and of the products near the path's two ends, and the ways between those and the path weren't followed. The energy of reaction is that of the products' lowest form found. Where the film relaxed lower once the gas was taken away, energies count from that. Rates are for one bond, by harmonic transition-state theory, with no tunnelling or back reaction. Only the molecule, M, X and X's own H vibrate, none more softly than 60 cm⁻¹. A prefactor goes with the barrier as given, and so holds the zero-point term. The rate at 1 bar is the rate once there times the chance that a molecule is there, in equilibrium with an ideal gas, and free energies have each gas at 1 bar. The film needn't last at these temperatures.", "search": "The cells have 384 such bonds. The potential searched 24 at random, and 24 more whose tops or products were their cell's lowest in a quicker look at the rest. At the random ones it found a saddle at 24. Those counts aren't DFT's.", "summary_eV": {"the lowest top over the free gas": {"r²SCAN+rVV10": 0.2, "r²SCAN": 0.41, "rev-vdW-DF2": 0.24, "PBE0-D3(BJ)": 0.33}, "the barrier at the bond with the lowest top": {"r²SCAN+rVV10": 0.83, "r²SCAN": 0.84, "rev-vdW-DF2": 0.73, "PBE0-D3(BJ)": 0.89}, "the lowest energy of reaction": {"r²SCAN+rVV10": -0.87, "r²SCAN": -0.67, "rev-vdW-DF2": -0.67, "PBE0-D3(BJ)": -0.82}, "a typical top over the free gas": {"r²SCAN+rVV10": 1.39, "r²SCAN": 1.6, "rev-vdW-DF2": 1.37, "PBE0-D3(BJ)": 1.52, "note": "It's over 3 bonds. A doubt at one of them: With the gas taken from the path's start, the film relaxes to a form 0.10 eV over its first, so energies over the bare film may be too high by as much, and the barrier off by as much."}, "a typical barrier": {"r²SCAN+rVV10": 1.78, "r²SCAN": 1.79, "rev-vdW-DF2": 1.63, "PBE0-D3(BJ)": 1.8, "note": "It's over 3 bonds. A doubt at one of them: With the gas taken from the path's start, the film relaxes to a form 0.10 eV over its first, so energies over the bare film may be too high by as much, and the barrier off by as much."}, "a typical energy of reaction": {"r²SCAN+rVV10": 0.33, "r²SCAN": 0.54, "rev-vdW-DF2": 0.36, "PBE0-D3(BJ)": 0.46, "note": "It's over 3 bonds. A doubt at one of them: With the gas taken from the path's start, the film relaxes to a form 0.10 eV over its first, so energies over the bare film may be too high by as much, and the barrier off by as much."}}, "methods_agree_on": {"the sign of the lowest energy of reaction": true, "the sign of a typical energy of reaction": true, "the order of the bonds' tops": true, "the order of their energies of reaction": true}, "bonds": [{"cell": 1, "atoms_M_and_X": [9, 89], "chosen_for": "being typical", "outcome": "The path has one saddle.", "over_the_free_gas_and_the_bare_film_eV": {"before the top": {"r²SCAN+rVV10": -0.27, "r²SCAN": -0.05, "rev-vdW-DF2": -0.12, "PBE0-D3(BJ)": -0.12}, "top": {"r²SCAN+rVV10": 1.44, "r²SCAN": 1.65, "rev-vdW-DF2": 1.4, "PBE0-D3(BJ)": 1.58}, "products": {"r²SCAN+rVV10": 0.41, "r²SCAN": 0.62, "rev-vdW-DF2": 0.46, "PBE0-D3(BJ)": 0.54}}, "barrier_eV": {"r²SCAN+rVV10": 1.7, "r²SCAN": 1.7, "rev-vdW-DF2": 1.52, "PBE0-D3(BJ)": 1.7}, "r²SCAN+rVV10": {"zero-point_energies_to_add_eV": {"before the top": 0.1, "top": 0.02, "products": 0.1}, "top's_imaginary_wavenumber_with_the_rest_of_the_film_held_per_cm": 443, "bare_film": {"M's_neighbours_Å": "O 1.59, O 1.60, O 1.62, O 1.62", "X's_neighbours_Å": "Si 1.62, Si 1.62", "angles_at_X_from_M_degrees": [148], "distances_Å": {"M–X": 1.62}, "Bader_charges": {"M": 3.28, "X": -1.64}, "gap_at_Γ_eV": {"r²SCAN+rVV10": 5.77, "PBE0-D3(BJ)": 7.79}}, "before the top": {"distances_Å": {"M–X": 1.63, "M–Y": 2.63, "Y–H": 0.97, "X–H": 2.97}, "Bader_charges": {"M": 3.28, "X": -1.64, "Y": -1.26, "H": 0.63}, "Y's_neighbours_Å": "H 0.97, H 0.97", "gap_at_Γ_eV": {"r²SCAN+rVV10": 5.75, "PBE0-D3(BJ)": 7.78}}, "top": {"distances_Å": {"M–X": 1.93, "M–Y": 1.8, "Y–H": 1.35, "X–H": 1.09}, "Bader_charges": {"M": 3.26, "X": -1.54, "Y": -1.4, "H": 0.66}, "gap_at_Γ_eV": {"r²SCAN+rVV10": 5.71, "PBE0-D3(BJ)": 7.74}}, "products": {"distances_Å": {"M–X": 3.18, "M–Y": 1.63, "Y–H": 2.05, "X–H": 0.96}, "Bader_charges": {"M": 3.26, "X": -1.46, "Y": -1.49, "H": 0.66}, "Y's_neighbours_Å": "H 0.97, Si 1.63", "gap_at_Γ_eV": {"r²SCAN+rVV10": 5.68, "PBE0-D3(BJ)": 7.72}}, "atoms_about_M_at_the_top_Å": "Si(M) 0.00 0.00 0.00; O 1.08 -0.72 -0.97; O -1.23 -0.96 0.51; O 0.93 -0.12 1.38; O(Y) -0.95 0.71 -1.35; O(X) -0.27 1.87 0.36; H(H) -0.97 1.71 -0.46; H -1.60 0.20 -1.86; Si 0.60 0.19 2.91; O -0.85 0.89 3.02; Si 0.54 3.28 -0.05; O -3.16 -1.10 -1.32; O 2.05 2.92 -0.41; O -0.17 3.78 -1.40; O 0.48 4.36 1.15; O -2.38 4.18 -0.16; Si -1.69 4.28 -1.63", "rates": {"25 °C": {"log10_prefactor_per_s": 13.7, "log10_rate_once_there_per_s": -15.1, "log10_rate_at_1_bar_per_s": -19.5, "its_range_over_the_methods": [-23.1, -18.9], "free_energy_of_reaction_eV": 0.95}, "400 °C": {"log10_prefactor_per_s": 12.8, "log10_rate_once_there_per_s": 0.0, "log10_rate_at_1_bar_per_s": -6.1, "its_range_over_the_methods": [-7.7, -5.8], "free_energy_of_reaction_eV": 1.55}, "900 °C": {"log10_prefactor_per_s": 12.5, "log10_rate_once_there_per_s": 5.1, "log10_rate_at_1_bar_per_s": -1.3, "its_range_over_the_methods": [-2.3, -1.2], "free_energy_of_reaction_eV": 2.3}}}}, {"cell": 2, "atoms_M_and_X": [1, 74], "chosen_for": "a low top", "outcome": "The path has one saddle. The barrier counts from another minimum of the molecule's, which lies 0.23 eV under the path's start.", "over_the_free_gas_and_the_bare_film_eV": {"before the top": {"r²SCAN+rVV10": -0.41, "r²SCAN": -0.23, "rev-vdW-DF2": -0.3, "PBE0-D3(BJ)": -0.34}, "top": {"r²SCAN+rVV10": 0.3, "r²SCAN": 0.48, "rev-vdW-DF2": 0.37, "PBE0-D3(BJ)": 0.37}, "products": {"r²SCAN+rVV10": -0.53, "r²SCAN": -0.37, "rev-vdW-DF2": -0.43, "PBE0-D3(BJ)": -0.47}}, "barrier_eV": {"r²SCAN+rVV10": 0.71, "r²SCAN": 0.71, "rev-vdW-DF2": 0.67, "PBE0-D3(BJ)": 0.71}, "r²SCAN+rVV10": {"zero-point_energies_to_add_eV": {"before the top": 0.05, "top": 0.0, "products": 0.11}, "top's_imaginary_wavenumber_with_the_rest_of_the_film_held_per_cm": 822, "bare_film": {"M's_neighbours_Å": "O 1.62, O 1.62, O 1.63, O 1.63", "X's_neighbours_Å": "Si 1.63, Si 1.63", "angles_at_X_from_M_degrees": [126], "distances_Å": {"M–X": 1.63}, "Bader_charges": {"M": 3.26, "X": -1.63}, "gap_at_Γ_eV": {"r²SCAN+rVV10": 5.94, "PBE0-D3(BJ)": 7.93}}, "before the top": {"distances_Å": {"M–X": 1.64, "M–Y": 4.91, "Y–H": 0.97, "X–H": 5.25}, "Bader_charges": {"M": 3.26, "X": -1.63, "Y": -1.22, "H": 0.62}, "Y's_neighbours_Å": "H 0.97, H 0.97", "gap_at_Γ_eV": {"r²SCAN+rVV10": 5.57, "PBE0-D3(BJ)": 7.67}}, "top": {"distances_Å": {"M–X": 1.97, "M–Y": 1.74, "Y–H": 1.17, "X–H": 1.24}, "Bader_charges": {"M": 3.26, "X": -1.56, "Y": -1.43, "H": 0.67}, "gap_at_Γ_eV": {"r²SCAN+rVV10": 5.71, "PBE0-D3(BJ)": 7.71}}, "products": {"distances_Å": {"M–X": 3.21, "M–Y": 1.63, "Y–H": 1.77, "X–H": 0.98}, "Bader_charges": {"M": 3.26, "X": -1.48, "Y": -1.48, "H": 0.67}, "Y's_neighbours_Å": "H 0.97, Si 1.63", "gap_at_Γ_eV": {"r²SCAN+rVV10": 5.94, "PBE0-D3(BJ)": 7.93}}, "atoms_about_M_at_the_top_Å": "Si(M) 0.00 0.00 0.00; O -0.22 -0.73 1.44; O -0.23 1.62 -0.01; O -1.47 -0.44 -0.69; O(Y) 0.93 -0.92 -1.15; O(X) 1.91 0.35 0.31; H(H) 1.87 -0.41 -0.67; H 0.77 -1.04 -2.11; Si 0.50 2.82 -0.78; Si 2.74 0.43 1.68; O 1.40 2.22 -2.01; O 1.69 0.31 2.91; O 0.62 -1.24 -3.85; O 3.83 -0.77 1.73; O 3.52 1.81 1.83", "rates": {"25 °C": {"log10_prefactor_per_s": 11.8, "log10_rate_once_there_per_s": -0.2, "log10_rate_at_1_bar_per_s": -0.4, "its_range_over_the_methods": [-3.0, -0.4], "free_energy_of_reaction_eV": 0.02}, "400 °C": {"log10_prefactor_per_s": 10.8, "log10_rate_once_there_per_s": 5.5, "log10_rate_at_1_bar_per_s": 2.6, "its_range_over_the_methods": [1.3, 2.6], "free_energy_of_reaction_eV": 0.63}, "900 °C": {"log10_prefactor_per_s": 10.5, "log10_rate_once_there_per_s": 7.4, "log10_rate_at_1_bar_per_s": 3.7, "its_range_over_the_methods": [2.9, 3.7], "free_energy_of_reaction_eV": 1.41}}}}, {"cell": 2, "atoms_M_and_X": [26, 71], "chosen_for": "being typical", "outcome": "The path has one saddle.", "over_the_free_gas_and_the_bare_film_eV": {"before the top": {"r²SCAN+rVV10": -0.42, "r²SCAN": -0.25, "rev-vdW-DF2": -0.31, "PBE0-D3(BJ)": -0.35}, "top": {"r²SCAN+rVV10": 1.37, "r²SCAN": 1.56, "rev-vdW-DF2": 1.34, "PBE0-D3(BJ)": 1.46}, "products": {"r²SCAN+rVV10": 0.48, "r²SCAN": 0.69, "rev-vdW-DF2": 0.49, "PBE0-D3(BJ)": 0.61}}, "barrier_eV": {"r²SCAN+rVV10": 1.79, "r²SCAN": 1.81, "rev-vdW-DF2": 1.65, "PBE0-D3(BJ)": 1.81}, "r²SCAN+rVV10": {"zero-point_energies_to_add_eV": {"before the top": 0.06, "top": 0.08, "products": 0.13}, "top's_imaginary_wavenumber_with_the_rest_of_the_film_held_per_cm": 99, "bare_film": {"M's_neighbours_Å": "O 1.60, O 1.63, O 1.63, O 1.64", "X's_neighbours_Å": "Si 1.60, Si 1.61", "angles_at_X_from_M_degrees": [161], "distances_Å": {"M–X": 1.6}, "Bader_charges": {"M": 3.27, "X": -1.63}, "gap_at_Γ_eV": {"r²SCAN+rVV10": 5.94, "PBE0-D3(BJ)": 7.93}}, "before the top": {"distances_Å": {"M–X": 1.6, "M–Y": 3.2, "Y–H": 0.97, "X–H": 3.11}, "Bader_charges": {"M": 3.28, "X": -1.63, "Y": -1.25, "H": 0.62}, "Y's_neighbours_Å": "H 0.97, H 0.97", "gap_at_Γ_eV": {"r²SCAN+rVV10": 5.51, "PBE0-D3(BJ)": 7.62}}, "top": {"distances_Å": {"M–X": 1.95, "M–Y": 1.71, "Y–H": 1.76, "X–H": 1.0}, "Bader_charges": {"M": 3.26, "X": -1.5, "Y": -1.42, "H": 0.68}, "gap_at_Γ_eV": {"r²SCAN+rVV10": 5.67, "PBE0-D3(BJ)": 7.72}}, "products": {"distances_Å": {"M–X": 2.46, "M–Y": 1.67, "Y–H": 3.22, "X–H": 0.98}, "Bader_charges": {"M": 3.26, "X": -1.46, "Y": -1.45, "H": 0.65}, "Y's_neighbours_Å": "H 0.97, Si 1.67", "gap_at_Γ_eV": {"r²SCAN+rVV10": 5.89, "PBE0-D3(BJ)": 7.86}}, "atoms_about_M_at_the_top_Å": "Si(M) 0.00 0.00 0.00; O -0.10 -0.19 1.65; O -0.72 -1.04 -1.10; O(Y) 1.53 -0.76 -0.07; O -1.24 1.18 -0.06; O(X) 1.09 1.17 -1.12; H(H) 1.63 0.39 -1.40; H 1.60 -1.58 0.43; Si -1.30 -0.62 2.61; O 0.47 -0.39 -3.40; Si 2.21 2.42 -1.12; O 2.38 3.01 0.37; O 3.56 1.71 -1.64; O 1.78 3.51 -2.18", "rates": {"25 °C": {"log10_prefactor_per_s": 10.9, "log10_rate_once_there_per_s": -19.4, "log10_rate_at_1_bar_per_s": -19.7, "its_range_over_the_methods": [-22.6, -18.8], "free_energy_of_reaction_eV": 1.05}, "400 °C": {"log10_prefactor_per_s": 10.7, "log10_rate_once_there_per_s": -2.7, "log10_rate_at_1_bar_per_s": -5.9, "its_range_over_the_methods": [-7.3, -5.7], "free_energy_of_reaction_eV": 1.68}, "900 °C": {"log10_prefactor_per_s": 10.6, "log10_rate_once_there_per_s": 2.9, "log10_rate_at_1_bar_per_s": -1.2, "its_range_over_the_methods": [-2.0, -1.0], "free_energy_of_reaction_eV": 2.47}}}}, {"cell": 3, "atoms_M_and_X": [3, 42], "chosen_for": "low products", "outcome": "The path has one saddle. The barrier counts from another minimum of the molecule's, which lies 0.33 eV under the path's start. With the rest of the film held, the reacting atoms have no unstable vibration at the top, so their softest stands in for it, and any rate is rougher.", "over_the_free_gas_and_the_bare_film_eV": {"before the top": {"r²SCAN+rVV10": -0.45, "r²SCAN": -0.26, "rev-vdW-DF2": -0.21, "PBE0-D3(BJ)": -0.39}, "top": {"r²SCAN+rVV10": 0.59, "r²SCAN": 0.8, "rev-vdW-DF2": 0.59, "PBE0-D3(BJ)": 0.67}, "products": {"r²SCAN+rVV10": -0.87, "r²SCAN": -0.67, "rev-vdW-DF2": -0.67, "PBE0-D3(BJ)": -0.82}}, "barrier_eV": {"r²SCAN+rVV10": 1.04, "r²SCAN": 1.06, "rev-vdW-DF2": 0.8, "PBE0-D3(BJ)": 1.06}, "r²SCAN+rVV10": {"zero-point_energies_to_add_eV": {"before the top": 0.1, "top": 0.02, "products": 0.12}, "bare_film": {"M's_neighbours_Å": "O 1.61, O 1.61, O 1.62, O 1.65", "X's_neighbours_Å": "P 1.58, Si 1.65", "angles_at_X_from_M_degrees": [130], "distances_Å": {"M–X": 1.65}, "Bader_charges": {"M": 3.27, "X": -1.58}, "gap_at_Γ_eV": {"r²SCAN+rVV10": 5.85, "PBE0-D3(BJ)": 7.85}}, "before the top": {"distances_Å": {"M–X": 1.65, "M–Y": 3.71, "Y–H": 0.97, "X–H": 3.21}, "Bader_charges": {"M": 3.27, "X": -1.58, "Y": -1.29, "H": 0.62}, "Y's_neighbours_Å": "H 0.97, H 0.98", "gap_at_Γ_eV": {"r²SCAN+rVV10": 5.15, "PBE0-D3(BJ)": 7.25}}, "top": {"distances_Å": {"M–X": 2.37, "M–Y": 1.7, "Y–H": 0.99, "X–H": 1.69}, "Bader_charges": {"M": 3.25, "X": -1.5, "Y": -1.46, "H": 0.7}, "gap_at_Γ_eV": {"r²SCAN+rVV10": 4.87, "PBE0-D3(BJ)": 6.83}}, "products": {"distances_Å": {"M–X": 3.85, "M–Y": 1.63, "Y–H": 1.54, "X–H": 1.01}, "Bader_charges": {"M": 3.26, "X": -1.46, "Y": -1.47, "H": 0.69}, "Y's_neighbours_Å": "H 0.99, Si 1.63", "gap_at_Γ_eV": {"r²SCAN+rVV10": 5.58, "PBE0-D3(BJ)": 7.59}}, "atoms_about_M_at_the_top_Å": "Si(M) 0.00 0.00 0.00; O 0.96 0.85 -0.98; O 0.78 -1.42 0.22; O -1.29 -0.27 -0.99; O(Y) -0.82 -0.01 1.49; H(H) -0.70 0.86 1.95; O(X) 0.20 2.05 1.17; H -1.14 -1.05 1.92; O 2.14 0.72 1.81; P 1.51 2.20 1.89; O -1.46 -2.16 2.18; O 2.50 2.97 0.89; O -1.79 3.65 -0.40; O 1.56 2.77 3.24; O -2.03 1.70 4.13", "rates": {"25 °C": {"log10_prefactor_per_s": 13.4, "log10_rate_once_there_per_s": -4.2, "log10_rate_at_1_bar_per_s": -5.4, "its_range_over_the_methods": [-8.8, -5.4], "free_energy_of_reaction_eV": -0.3}, "400 °C": {"log10_prefactor_per_s": 12.3, "log10_rate_once_there_per_s": 4.5, "log10_rate_at_1_bar_per_s": -0.1, "its_range_over_the_methods": [-1.6, -0.1], "free_energy_of_reaction_eV": 0.35}, "900 °C": {"log10_prefactor_per_s": 11.9, "log10_rate_once_there_per_s": 7.5, "log10_rate_at_1_bar_per_s": 1.9, "its_range_over_the_methods": [1.0, 1.9], "free_energy_of_reaction_eV": 1.17}}}}, {"cell": 3, "atoms_M_and_X": [21, 53], "chosen_for": "a low top", "outcome": "The path has one saddle.", "over_the_free_gas_and_the_bare_film_eV": {"before the top": {"r²SCAN+rVV10": -0.63, "r²SCAN": -0.43, "rev-vdW-DF2": -0.49, "PBE0-D3(BJ)": -0.56}, "top": {"r²SCAN+rVV10": 0.2, "r²SCAN": 0.41, "rev-vdW-DF2": 0.24, "PBE0-D3(BJ)": 0.33}, "products": {"r²SCAN+rVV10": -0.45, "r²SCAN": -0.24, "rev-vdW-DF2": -0.31, "PBE0-D3(BJ)": -0.32}}, "barrier_eV": {"r²SCAN+rVV10": 0.83, "r²SCAN": 0.84, "rev-vdW-DF2": 0.73, "PBE0-D3(BJ)": 0.89}, "r²SCAN+rVV10": {"zero-point_energies_to_add_eV": {"before the top": 0.12, "top": -0.01, "products": 0.11}, "top's_imaginary_wavenumber_with_the_rest_of_the_film_held_per_cm": 1048, "bare_film": {"M's_neighbours_Å": "O 1.60, O 1.61, O 1.62, O 1.63", "X's_neighbours_Å": "Si 1.62, Si 1.63", "angles_at_X_from_M_degrees": [132], "distances_Å": {"M–X": 1.62}, "Bader_charges": {"M": 3.27, "X": -1.62}, "gap_at_Γ_eV": {"r²SCAN+rVV10": 5.85, "PBE0-D3(BJ)": 7.85}}, "before the top": {"distances_Å": {"M–X": 1.66, "M–Y": 1.98, "Y–H": 0.97, "X–H": 2.24}, "Bader_charges": {"M": 3.27, "X": -1.63, "Y": -1.36, "H": 0.67}, "Y's_neighbours_Å": "H 0.97, H 1.00, Si 1.98", "gap_at_Γ_eV": {"r²SCAN+rVV10": 5.78, "PBE0-D3(BJ)": 7.81}}, "top": {"distances_Å": {"M–X": 1.91, "M–Y": 1.74, "Y–H": 1.19, "X–H": 1.25}, "Bader_charges": {"M": 3.26, "X": -1.54, "Y": -1.44, "H": 0.67}, "gap_at_Γ_eV": {"r²SCAN+rVV10": 5.84, "PBE0-D3(BJ)": 7.86}}, "products": {"distances_Å": {"M–X": 2.64, "M–Y": 1.63, "Y–H": 1.94, "X–H": 0.97}, "Bader_charges": {"M": 3.26, "X": -1.47, "Y": -1.47, "H": 0.68}, "Y's_neighbours_Å": "H 0.98, Si 1.63", "gap_at_Γ_eV": {"r²SCAN+rVV10": 5.86, "PBE0-D3(BJ)": 7.88}}, "atoms_about_M_at_the_top_Å": "Si(M) 0.00 0.00 0.00; O 1.39 -0.73 0.41; O -1.13 -1.12 -0.40; O(Y) 0.11 1.68 0.41; O 0.21 0.39 -1.68; O(X) -0.73 0.21 1.76; H(H) -0.41 1.38 1.44; H 0.17 2.42 -0.25; P -0.32 1.58 -2.49; Si -2.25 -0.10 2.27; O -2.72 -1.51 1.60; O 0.18 2.88 -2.00; O -3.17 1.18 1.85; O 1.34 2.39 3.33; O -2.40 -0.36 3.85", "rates": {"25 °C": {"log10_prefactor_per_s": 14.9, "log10_rate_once_there_per_s": 0.9, "log10_rate_at_1_bar_per_s": 0.8, "its_range_over_the_methods": [-1.6, 1.3], "free_energy_of_reaction_eV": 0.1}, "400 °C": {"log10_prefactor_per_s": 13.8, "log10_rate_once_there_per_s": 7.6, "log10_rate_at_1_bar_per_s": 3.4, "its_range_over_the_methods": [1.9, 3.4], "free_energy_of_reaction_eV": 0.71}, "900 °C": {"log10_prefactor_per_s": 13.5, "log10_rate_once_there_per_s": 9.9, "log10_rate_at_1_bar_per_s": 4.1, "its_range_over_the_methods": [3.2, 4.1], "free_energy_of_reaction_eV": 1.48}}}}, {"cell": 3, "atoms_M_and_X": [26, 83], "chosen_for": "being typical", "outcome": "The path has one saddle. The barrier counts from another minimum of the molecule's, which lies 0.55 eV under the path's start. The products' lowest form is 0.18 eV under the path's own end.", "over_the_free_gas_and_the_bare_film_eV": {"top": {"r²SCAN+rVV10": 1.35, "r²SCAN": 1.59, "rev-vdW-DF2": 1.36, "PBE0-D3(BJ)": 1.51}, "products": {"r²SCAN+rVV10": 0.1, "r²SCAN": 0.32, "rev-vdW-DF2": 0.14, "PBE0-D3(BJ)": 0.22}}, "barrier_eV": {"r²SCAN+rVV10": 1.85, "r²SCAN": 1.87, "rev-vdW-DF2": 1.72, "PBE0-D3(BJ)": 1.89}, "r²SCAN+rVV10": {"zero-point_energies_to_add_eV": {"before the top": 0.11, "top": -0.01, "products": 0.11}, "top's_imaginary_wavenumber_with_the_rest_of_the_film_held_per_cm": 878, "bare_film": {"M's_neighbours_Å": "O 1.59, O 1.60, O 1.62, O 1.65", "X's_neighbours_Å": "Si 1.62, Si 1.62", "angles_at_X_from_M_degrees": [137], "distances_Å": {"M–X": 1.62}, "Bader_charges": {"M": 3.26, "X": -1.63}, "gap_at_Γ_eV": {"r²SCAN+rVV10": 5.85, "PBE0-D3(BJ)": 7.85}}, "before the top": {"distances_Å": {"M–X": 1.63, "M–Y": 3.83, "Y–H": 0.97, "X–H": 5.13}, "Bader_charges": {"M": 3.26, "X": -1.63, "Y": -1.26, "H": 0.61}, "Y's_neighbours_Å": "H 0.97, H 0.98", "gap_at_Γ_eV": {"r²SCAN+rVV10": 5.3, "PBE0-D3(BJ)": 7.42}}, "top": {"distances_Å": {"M–X": 2.0, "M–Y": 1.76, "Y–H": 1.22, "X–H": 1.2}, "Bader_charges": {"M": 3.25, "X": -1.54, "Y": -1.4, "H": 0.66}, "gap_at_Γ_eV": {"r²SCAN+rVV10": 5.84, "PBE0-D3(BJ)": 7.85}}, "products": {"distances_Å": {"M–X": 3.55, "M–Y": 1.59, "Y–H": 2.91, "X–H": 1.02}, "Bader_charges": {"M": 3.25, "X": -1.5, "Y": -1.5, "H": 0.69}, "Y's_neighbours_Å": "H 0.99, Si 1.59", "gap_at_Γ_eV": {"r²SCAN+rVV10": 5.71, "PBE0-D3(BJ)": 7.74}}, "atoms_about_M_at_the_top_Å": "Si(M) 0.00 0.00 0.00; O 0.21 1.44 0.72; O 1.06 -1.06 0.71; O -1.54 -0.27 0.57; O(Y) -0.46 -0.79 -1.50; O(X) 1.20 0.60 -1.48; H(H) 0.50 -0.21 -1.99; H -0.53 -1.76 -1.43; Si -2.67 0.37 -0.39; O -1.99 1.41 -1.43; P 2.61 -0.97 0.47; O 3.14 0.39 0.53; Si 2.21 1.82 -1.85; O 2.80 -1.75 -0.88; O 1.82 3.07 -0.94; O 0.97 -2.44 -2.77; O 3.80 1.58 -1.76; O 1.98 2.26 -3.42", "rates": {"25 °C": {"log10_prefactor_per_s": 14.3, "its_range_over_the_methods": [-21.6, -17.7], "free_energy_of_reaction_eV": 0.67}, "400 °C": {"log10_prefactor_per_s": 13.2, "log10_rate_at_1_bar_per_s": -5.2, "its_range_over_the_methods": [-7.0, -5.2], "free_energy_of_reaction_eV": 1.32}, "900 °C": {"log10_prefactor_per_s": 12.8, "log10_rate_at_1_bar_per_s": -0.8, "its_range_over_the_methods": [-1.8, -0.8], "free_energy_of_reaction_eV": 2.16}}}, "doubts": ["Some of these results are doubtful; see the notes after them."], "notes_on_the_results": {"doubts": ["With the gas taken from the path's start, the film relaxes to a form 0.10 eV over its first, so energies over the bare film may be too high by as much, and the barrier off by as much."]}}], "run_times": ["r²SCAN+rVV10 relaxation of the film alone, in VASP, 3 runs (110 atoms): 235 to 274 s each on 16 vCPUs (Intel Xeon).", "a search for the reaction's paths with the learned potential PET-MAD and D3(BJ), 3 runs (113 atoms): 4,052 to 4,650 s each on 8 vCPUs (AMD EPYC).", "r²SCAN+rVV10 search for the saddle and its two sides, in VASP, with the learned potential PET-MAD choosing the steps, 6 runs (113 atoms): 1,213 to 2,533 s each on 16 vCPUs (AMD EPYC, Intel Xeon).", "r²SCAN+rVV10 relaxation of the products, in VASP, with the learned potential PET-MAD choosing the steps, 6 runs (113 atoms): 164 to 355 s each on 16 vCPUs (AMD EPYC, Intel Xeon).", "single points in r²SCAN+rVV10, then rev-vdW-DF2, then r²SCAN, then PBE0-D3(BJ), in VASP, 22 runs (3 to 113 atoms): 158 to 2,183 s each on 16 vCPUs (AMD EPYC, Intel Xeon).", "r²SCAN+rVV10 vibrations of the reacting atoms, by finite differences, in VASP, 24 runs (110 to 113 atoms): 630 to 2,041 s each on 16 vCPUs (AMD EPYC, Intel Xeon).", "r²SCAN+rVV10 single points with no spin, opposed spins and as a triplet, in VASP, 12 runs (113 atoms): 957 to 4,016 s each on 16 vCPUs (AMD EPYC, Intel Xeon).", "r²SCAN+rVV10 relaxation of the film once the gas is taken out, in VASP, with the learned potential PET-MAD choosing the steps, 6 runs (110 atoms): 299 to 867 s each on 16 vCPUs (AMD EPYC, Intel Xeon).", "r²SCAN+rVV10 relaxation and vibrations of the free gas, in VASP (3 atoms): 507 s on 16 vCPUs (Intel Xeon)."]}